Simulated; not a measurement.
{"formula": "Li2SO4·H2O", "space_group": "P2_1", "property": "relaxed structure and ground state", "method": {"name": "HSEsol", "program": "dft", "in_general": "The crystal is relaxed with density functional theory in a plane-wave PAW code, using HSEsol, a hybrid of PBEsol with a quarter of exact exchange at short range, with spin. DFT starts from a learned potential's guess (PET-MAD or PET-OMat) where that lies near the starting structure, and from the starting structure too where the guess goes far. A few collinear magnetic orders are tried wherever a moment survives, and the relaxation keeps the starting symmetry unless such an order lowers it. All this is at 0 K, for perfectly ordered crystals, without zero-point energy, spin–orbit coupling, a Hubbard U or long-range dispersion forces. Here r²SCAN relaxes each crystal first and searches its magnetic orders. HSEsol then relaxes it again on a coarser k-mesh, and its energy is corrected to the usual mesh by the change that r²SCAN shows between the two. In HSE06, where we tested it, that leaves an error of about 2 meV per atom in an insulator, and up to 20 in a metal. Where both functionals give a crystal no moments and a gap of over 0.15 eV, and r²SCAN shows that the coarser mesh displaces its structure, that is corrected in the same way.", "caveats": ["HSEsol keeps HSE06's screening length, which HSE06's authors chose partly by its agreement with 13 solids' measured band gaps, and this crystal may have been among them."]}, "values": {"volume_Å3_per_atom": 10.12, "density_g_per_cm3": 2.1, "formation_energy_eV_per_atom": -1.778, "band_gap_eV": 7.71, "least_direct_gap_eV": 7.71, "magnetic_order": "none"}, "structure": {"cell": {"a": 5.444, "b": 4.79, "c": 8.117, "beta": 107.03}, "sites": [["Li", "2a", 0.0617, 0, 0.3953], ["Li", "2a", 0.1962, 0.5137, 0.0065], ["H", "2a", 0.47, 0.8672, 0.3176], ["H", "2a", 0.4901, 0.6132, 0.5447], ["S", "2a", 0.207, 0.0159, 0.7911], ["O", "2a", 0.068, 0.1268, 0.6202], ["O", "2a", 0.099, 0.1396, 0.9209], ["O", "2a", 0.1722, 0.7112, 0.7901], ["O", "2a", 0.415, 0.9424, 0.4127], ["O", "2a", 0.4789, 0.089, 0.8301]], "relaxed_in": "HSEsol", "starting_structure": "a measured one from the Crystallography Open Database", "before_relaxation": {"space_group": "P2_1", "cell": {"a": 5.454, "b": 4.857, "c": 8.173, "beta": 107.37}, "sites": [["Li", "2a", 0.0609, 0, 0.3943], ["Li", "2a", 0.1967, 0.5103, 0.0062], ["H", "2a", 0.4673, 0.9042, 0.3082], ["H", "2a", 0.4955, 0.643, 0.5634], ["S", "2a", 0.2076, 0.0134, 0.7922], ["O", "2a", 0.0662, 0.1273, 0.6217], ["O", "2a", 0.1003, 0.1364, 0.9217], ["O", "2a", 0.169, 0.7148, 0.7896], ["O", "2a", 0.4127, 0.9854, 0.397], ["O", "2a", 0.478, 0.0844, 0.8297]]}}, "measured": ["Measured at an unlisted temperature: a = 5.454 Å, b = 4.857 Å, c = 8.173 Å and β = 107.37° (Smith et al., The Journal of Chemical Physics, 1968; COD 1008190). The relaxed volume is 2.1% smaller. In the measured cell, the relaxed fractional coordinates put every atom within 0.21 Å of its measured place."], "notes_on_the_results": {"notes": ["Relaxed Li₂SO₄·H₂O: space group P2_1, 20 atoms in the primitive cell, 10.12 Å³ per atom, 2.10 g/cm³", "Neighbours: Li1 and Li2 have 4 O at 1.91 to 1.97 Å [LiO₄ tetrahedron, angles 101 to 123°]. H1 and H2 have 1 O at 0.97 to 0.98 Å, and face 1 O at 1.87 to 1.88 Å (O–H···O 155 to 156°). S has 4 O (1 at 1.46 and 3 at 1.47 Å). O1, O2 and O3 have 1 S at 1.47 Å and 2 Li at 1.91 to 1.97 Å. O4 has 2 H at 0.97 and 0.98 Å (110° apart) and 1 Li at 1.91 Å. O5 has 1 S at 1.46 Å and 1 Li at 1.91 Å. The shortest Li–Li distance is 3.12 Å.", "Formation energy: −1.778 eV per atom, from bcc Li (space group Im-3m), H₂ molecules, orthorhombic S₈ (space group Fddd) and O₂ molecules.", "Magnetism: no moments.", "r²SCAN had relaxed the crystal to 10.23 Å³ per atom.", "Band gap (HSEsol): 7.71 eV, direct, at Γ. On this structure r²SCAN's gap is 6.57 eV, and direct."]}, "run_times": {"this_calculation": ["r²SCAN single point, 2 runs (20 atoms): 4 s (18 k-points) and 23 s (48 k-points, spin-polarised) on 4 vCPUs (AMD EPYC).", "r²SCAN single point, 2 runs (20 atoms, 192 k-points): 5 to 6 s each on 16 vCPUs (AMD EPYC).", "r²SCAN relaxation (20 atoms, 48 k-points, 8 steps): 15 s on 16 vCPUs (AMD EPYC).", "HSEsol relaxation (20 atoms, 18 k-points, 9 steps): 2.5 min on 16 vCPUs (AMD EPYC).", "r²SCAN single point with band energies (20 atoms, 48 k-points, bands at 112 k-points): 10 s on 16 vCPUs (AMD EPYC).", "r²SCAN single point with band energies (20 atoms, 48 k-points, bands at 11 k-points): 9 s on 4 vCPUs (AMD EPYC).", "HSEsol single point with band energies (20 atoms, 24 k-points, bands at 1 k-point): 35 s on 16 vCPUs (AMD EPYC).", "Together these used 61 vCPU-minutes."]}}